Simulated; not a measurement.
{"film": "organosilicate glass (SiCOH) with two methyl groups to three Si", "gas": "Xe", "method": "Plane-wave PAW DFT in VASP 6.6.1, at Γ, in fixed periodic cells with one neutral molecule or atom of the gas. The learned potential PET-MAD-S 1.6, with D3, proposed the sites and paths, and chose the optimiser's steps. Any structure here was then relaxed on r²SCAN+rVV10's own forces, with a cutoff of 400 eV and VASP's standard PAW datasets for most non-metals. Those settings also gave the vibrations, and leave multiple bonds such as N₂'s about 1% too long. Energies are single points at those structures, with more accurate datasets and a cutoff of 600 eV, in r²SCAN+rVV10, rev-vdW-DF2, PBE0-D3(BJ) and r²SCAN. The last lacks long-range dispersion, and any of them may prefer another site or path than the first's. Spin is assumed to be absent. Energies have no zero-point or thermal term, unless they say so.", "cells": "The film is modelled by 5 periodic cells, with no surface, which were chosen from 12 for a low energy and a wide gap. Each was built from chosen groups, with no dangling bond, by Wooten, Winer and Weaire's bond switching on our own rough springs, at a chosen 1.45 g/cm³, so its chemistry is assumed, and a deposited film has more defects. The learned potential PET-MAD-S 1.6 then relaxed each, with or without a brief anneal, and kept whichever of 50 or more local disturbances lowered it, and r²SCAN+rVV10 relaxed it to zero stress. This case tried 5 of them, with their atoms relaxed again in VASP.", "check_against_measurements": "This case has no verdict of its own. r²SCAN+rVV10's medians, with zero-point energy, were compared with measurements by marks that were set beforehand. Plain, melt-quenched amorphous SiO₂ passes, against silica glass. For He, Ne, H₂, O₂, Ar and N₂ the barriers to diffusion are off by 0.11 eV (14%) on average, and the permeabilities, at 200 to 1,000 °C, by a factor of 5. With Kr too, the permeabilities' activation energies are off by 0.16 eV (19%). Ar's barriers are too high, and O₂'s and N₂'s too low. SiO₂ of ordinary density that was built by bond switching is too open: its permeabilities are about 30 times too high, and their activation energies just miss their mark of 25%. A looser set of four barriers to diffusion, whose real films may differ from these cells, is off by 44%, and misses its mark of 35%. He's in amorphous ZrSiO₄ is within 1%, and water's is too low by under 10% in SiO₂ and by about a quarter in porous SiCOH, but H₂'s in hydrogenated carbon is six times too high. Against membranes that probably have pores or defects, with no mark, the activation energies of He and H₂ in SiC:H are six to eight times too high, and in the most methylated SiCOH, He's is about 20% too high and CO₂'s a third of the measured one. So a deposited film may pass a gas far more easily than these cells do.", "known_errors": "These are of the barrier to permeation in r²SCAN+rVV10, with percentages of the values' mean size. A case's cells scatter by 0.42 eV (37%) on average, as a standard deviation, so a median of five is itself rough. In cells of 22 films, nearly all of light elements, eight k-points or single points in a second code (our DFT code) each moved it by under 0.01 eV (under 1%) on average. Relaxing at the final settings moved it by 0.02 eV (1%), mostly through one cell that fell by a fifth. In the learned potential, eight copies of the cell with one molecule lowered it by 0.04 eV (3%) on average, and by up to 0.12 eV, in the 20 that converged. A harder search from another seed gave the same value, to 0.03 eV, in 24 of 28 cells, a lower one in two, a higher one in one, and no path in one. ", "film_alone": {"atoms_in_a_cell": {"Si": 27, "C": 18, "O": 45, "H": 54}, "density_g_per_cm3": 1.61, "median_gap_at_Γ_eV": {"r²SCAN+rVV10": 6.12, "rev-vdW-DF2": 5.34, "PBE0-D3(BJ)": 7.88, "r²SCAN": 6.26}}, "definitions": "A cell's path is the lowest that was found on which the gas can go on without end, in any one direction, through the periodic film. A window is a narrow place between two voids, and a top is a maximum of the energy along a path. The barrier to permeation is the highest top's energy minus the free gas's, and is negative where the whole path lies below that. The barrier to diffusion is that top's energy minus the cell's lowest site's, for a gas that has come to equilibrium among the sites. The gas has to stay whole, with no new covalent bond, though it may bind to a metal's ion, and H₂O, NH₃, HF and H₂ to any cation. Nothing here includes pinholes, cracks, grain boundaries, pores wider than a cell or transport after a reaction, any of which can carry far more in a real film. The potential searched the windows, dropping any hop in which the gas reacts, and it alone shows that a path joins up. DFT converged those of its tops that could be the highest, and their rivals, and then relaxed to both sides of the highest. A ring is a loop of the film's bonds at that top. The gas is followed in straight lines from the top to the minima on both sides, and may cross the smallest ring well before or after the top, which counts only if that ring is still whole. A larger ring is also named if one was found around the gas at the top. A top's lowest vibration is taken for the one along the path, and is left out. The gas's vibrations are harmonic, with the film held. One whose force constant is negative or under 0.05 eV/Å² is listed as soft, and is raised to that wherever it's used. The film's strain energy is that of its atoms as they stand, with the gas taken away, minus the relaxed film's. Two of the film's atoms count as bonded up to 0.33 Å beyond their covalent radii's sum, but not a metal to a metal, Si or Ge, nor two cations that only share an edge. A bond is listed as broken or made only if their distance also changes by more than 0.5 Å.", "cells_with_a_value": 5, "doubts": ["Some of these results are doubtful; see the notes after them."], "median_barrier_to_permeation_eV": {"r²SCAN+rVV10": 0.41, "rev-vdW-DF2": 0.52, "PBE0-D3(BJ)": 0.39, "r²SCAN": 0.76}, "methods_with_dispersion_agree_on_that": {"on_the_sign": true, "spread_eV": 0.13, "as_a_percent_of_r²SCAN+rVV10's": 32}, "median_barrier_to_diffusion_eV": {"r²SCAN+rVV10": 0.67, "rev-vdW-DF2": 0.72, "PBE0-D3(BJ)": 0.68, "r²SCAN": 0.67}, "r²SCAN+rVV10's_medians_with_the_gas's_zero-point_energy_eV": {"permeation": 0.42, "diffusion": 0.67}, "rough_permeability": {"about": "By transition-state theory at each cell's highest top alone: (kT/h) × (q_top/q_gas) × exp(−E/kT) × L²/(3V) ÷ RT. E is the barrier to permeation with no zero-point energy, L the path's repeat and V the cell's volume. q_top is the partition function of the gas's vibrations there, less the lowest, and q_gas the free ideal gas's in a unit volume, both from the bottoms of their wells. Every method takes r²SCAN+rVV10's vibrations. For a dilute gas, the flux through a film is this times the difference in pressure, divided by the thickness. It leaves out other paths and tops, tunnelling, the film's own motion and any change in the film on heating. It's therefore uncertain by a power of ten at best, and by many where the barrier is high, the film is cold or the cells differ.", "median_log10_of_mol_per_m_s_Pa": {"25 °C": {"r²SCAN+rVV10": -21.3, "rev-vdW-DF2": -23.1, "PBE0-D3(BJ)": -20.9, "r²SCAN": -27.0}, "200 °C": {"r²SCAN+rVV10": -18.6, "rev-vdW-DF2": -19.7, "PBE0-D3(BJ)": -18.4, "r²SCAN": -22.2}, "400 °C": {"r²SCAN+rVV10": -17.2, "rev-vdW-DF2": -18.0, "PBE0-D3(BJ)": -17.1, "r²SCAN": -19.7}}, "r²SCAN+rVV10's_in_each_cell": {"25 °C": [-29.9, -21.2, -21.3, -16.9, -22.1], "200 °C": [-24.1, -18.5, -18.6, -15.8, -19.0], "400 °C": [-21.1, -17.1, -17.2, -15.3, -17.4]}}, "by_cell": {"cell 1": {"search": "The potential tried 74 windows and relaxed 29 hops among 62 sites, in 19,061 force calls. The path repeats after 12.1 Å. DFT was run at 1 of its 3 tops, and at 1 of rival paths.", "highest_top": {"energy_above_the_free_gas_eV": {"r²SCAN+rVV10": 0.92, "rev-vdW-DF2": 0.92, "PBE0-D3(BJ)": 0.88, "r²SCAN": 1.26}, "r²SCAN+rVV10": {"it_is": "a converged saddle", "zero-point_energy_above_the_free_gas's_eV": 0.01, "gas's_wavenumbers_per_cm": [60, 90], "nearest_contacts_Å": "Xe···H 2.90, Xe···H 2.91, Xe···H 2.91, Xe···H 2.93, Xe···H 2.96, Xe···H 3.12", "gas's_Bader_charge": 0.03, "from_its_centre_to_the_untouched_film's_nearest_atom_Å": 1.54, "film's_largest_move_Å": "H 1.76", "film's_strain_energy_eV": 0.91, "film's_bonds_changed": "none", "film's_atoms_within_4_Å_of_that_centre": "H 2.66 -1.17 -0.02; H -0.05 -2.80 -0.78; H 0.63 2.52 -1.31; H 0.79 2.79 0.45; H -2.78 0.80 0.65; H -2.80 -0.94 1.01; H 1.98 -2.16 1.28; H -1.80 -2.50 -0.88; C 0.47 3.23 -0.50; C -1.04 -3.24 -0.61; C -3.22 0.03 1.28; C 2.91 -1.83 0.81; O -1.25 -2.58 2.17; H 3.33 1.27 0.72; O -2.54 2.98 -0.33; H 0.05 0.11 -3.95"}}, "barrier_to_diffusion_eV": {"r²SCAN+rVV10": 0.98, "rev-vdW-DF2": 0.91, "PBE0-D3(BJ)": 0.97, "r²SCAN": 1.0}, "the_step_across_that_top_in_r²SCAN+rVV10": {"gas's_move_Å": 5.0, "film's_largest_move_Å": 1.5, "smallest_ring_found_that_the_gas_passes_through": "our search found none, but can miss a large one", "top_above_the_minima_on_its_two_sides,_at_the_relaxations'_settings_eV": [0.24, 0.99]}}, "cell 2": {"search": "The potential tried 72 windows and relaxed 34 hops among 43 sites, in 20,202 force calls. The path repeats after 17.4 Å. DFT was run at 1 of its 11 tops, and at 6 of rival paths.", "highest_top": {"energy_above_the_free_gas_eV": {"r²SCAN+rVV10": 0.41, "rev-vdW-DF2": 0.51, "PBE0-D3(BJ)": 0.39, "r²SCAN": 0.76}, "r²SCAN+rVV10": {"it_is": "a converged saddle", "zero-point_energy_above_the_free_gas's_eV": 0.01, "gas's_wavenumbers_per_cm": [70, 90], "nearest_contacts_Å": "Xe···H 2.91, Xe···H 3.05, Xe···H 3.06, Xe···H 3.15, Xe···O 3.16, Xe···H 3.18", "gas's_Bader_charge": 0.04, "from_its_centre_to_the_untouched_film's_nearest_atom_Å": 2.39, "film's_largest_move_Å": "H 1.37", "film's_strain_energy_eV": 0.39, "film's_bonds_changed": "none", "film's_atoms_within_4_Å_of_that_centre": "H 2.46 0.95 1.24; H -2.24 1.96 -0.64; H 2.88 -0.71 0.75; H -0.62 -0.12 3.08; O -2.39 -1.10 -1.74; H 1.06 0.45 2.97; O -0.19 -2.58 -1.95; O -0.30 2.79 1.66; H 0.06 3.03 -1.38; C 3.24 0.32 0.80; H 3.39 0.66 -0.23; C 0.09 0.61 3.46; H -1.79 1.96 -2.36; C -2.62 1.82 -1.66; O 1.77 -3.20 -0.31; Si -1.47 -1.99 -2.73; Si 1.35 -3.09 -1.88; Si -3.39 0.17 -1.86; O 2.33 -1.96 -2.56"}}, "barrier_to_diffusion_eV": {"r²SCAN+rVV10": 0.64, "rev-vdW-DF2": 0.69, "PBE0-D3(BJ)": 0.64, "r²SCAN": 0.66}, "the_step_across_that_top_in_r²SCAN+rVV10": {"gas's_move_Å": 5.7, "film's_largest_move_Å": 1.6, "smallest_ring_found_that_the_gas_passes_through": "Si₉O₉", "top_above_the_minima_on_its_two_sides,_at_the_relaxations'_settings_eV": [0.33, 0.64]}}, "cell 3": {"search": "The potential tried 72 windows and relaxed 25 hops among 60 sites, in 19,806 force calls. The path repeats after 12.3 Å. DFT was run at 6 of its 7 tops, and at 4 of rival paths.", "highest_top": {"energy_above_the_free_gas_eV": {"r²SCAN+rVV10": 0.41, "rev-vdW-DF2": 0.52, "PBE0-D3(BJ)": 0.39, "r²SCAN": 0.72}, "r²SCAN+rVV10": {"it_is": "the highest of a few structures that were relaxed across the path, as no saddle converged near the proposed one", "zero-point_energy_above_the_free_gas's_eV": 0.01, "gas's_wavenumbers_per_cm": [60, 70], "nearest_contacts_Å": "Xe···H 2.89, Xe···H 2.89, Xe···H 2.95, Xe···H 2.95, Xe···H 3.17, Xe···H 3.27", "gas's_Bader_charge": 0.03, "from_its_centre_to_the_untouched_film's_nearest_atom_Å": 1.8, "film's_largest_move_Å": "H 1.94", "film's_strain_energy_eV": 0.45, "film's_bonds_changed": "none", "film's_atoms_within_4_Å_of_that_centre": "H -2.23 1.82 -0.17; H 1.36 -2.18 -1.33; H -2.59 -0.95 1.04; H 0.44 -1.34 -2.60; H 2.23 1.66 1.52; H 2.78 -0.01 1.73; H -2.00 1.73 -1.93; O -0.32 1.35 3.05; C 1.09 -2.19 -2.38; C 2.47 0.90 2.26; C -2.73 1.92 -1.14; H 3.02 -0.14 -1.89; Si 1.07 0.57 3.41; O 0.74 -1.04 3.52; H 1.47 -3.19 1.48"}}, "barrier_to_diffusion_eV": {"r²SCAN+rVV10": 0.67, "rev-vdW-DF2": 0.72, "PBE0-D3(BJ)": 0.69, "r²SCAN": 0.7}, "the_step_across_that_top_in_r²SCAN+rVV10": {"gas's_move_Å": 6.2, "film's_largest_move_Å": 2.0, "smallest_ring_found_that_the_gas_passes_through": "our search found none, but can miss a large one", "top_above_the_minima_on_its_two_sides,_at_the_relaxations'_settings_eV": [0.46, 0.68]}}, "cell 4": {"search": "The potential tried 73 windows and relaxed 33 hops among 40 sites, in 19,691 force calls. The path repeats after 12.3 Å. DFT was run at 4 of its 7 tops, and at 4 of rival paths. It found a dip beside the highest, and so searched on beyond that.", "highest_top": {"energy_above_the_free_gas_eV": {"r²SCAN+rVV10": 0.15, "rev-vdW-DF2": 0.24, "PBE0-D3(BJ)": 0.14, "r²SCAN": 0.48}, "r²SCAN+rVV10": {"it_is": "the highest of a few structures that were relaxed across the path, as no saddle converged near the proposed one", "zero-point_energy_above_the_free_gas's_eV": 0.01, "gas's_wavenumbers_per_cm": [60, 70], "nearest_contacts_Å": "Xe···H 2.88, Xe···H 2.93, Xe···H 2.93, Xe···H 3.12, Xe···H 3.23, Xe···H 3.24", "gas's_Bader_charge": 0.03, "from_its_centre_to_the_untouched_film's_nearest_atom_Å": 1.74, "film's_largest_move_Å": "H 1.63", "film's_strain_energy_eV": 0.3, "film's_bonds_changed": "none", "film's_atoms_within_4_Å_of_that_centre": "H 1.40 0.84 2.37; H -1.92 0.32 -2.19; H 0.91 -2.59 -1.03; H -0.48 2.76 1.38; H -2.67 -1.82 0.00; H 1.78 2.30 1.43; H 2.44 -1.79 -1.42; H -1.59 2.05 -2.16; O -2.64 -0.32 2.12; C 1.67 -2.46 -1.80; C 1.87 1.83 2.42; C -2.35 1.30 -2.38; O -0.61 -1.41 -3.29; O -0.49 -1.09 3.46; O -3.50 1.24 0.21; H -1.63 3.56 0.28; Si 0.96 -1.85 -3.39; Si -2.04 -1.43 3.11"}}, "barrier_to_diffusion_eV": {"r²SCAN+rVV10": 0.44, "rev-vdW-DF2": 0.52, "PBE0-D3(BJ)": 0.47, "r²SCAN": 0.55}, "the_step_across_that_top_in_r²SCAN+rVV10": {"gas's_move_Å": 3.1, "film's_largest_move_Å": 1.9, "smallest_ring_found_that_the_gas_passes_through": "our search found none, but can miss a large one", "top_above_the_minima_on_its_two_sides,_at_the_relaxations'_settings_eV": [0.39, 0.01]}}, "cell 5": {"search": "The potential tried 72 windows and relaxed 34 hops among 59 sites, in 22,248 force calls. The path repeats after 16.9 Å. DFT was run at 3 of its 6 tops, and at 5 of rival paths.", "highest_top": {"energy_above_the_free_gas_eV": {"r²SCAN+rVV10": 0.48, "rev-vdW-DF2": 0.59, "PBE0-D3(BJ)": 0.46, "r²SCAN": 0.79}, "r²SCAN+rVV10": {"it_is": "a converged saddle", "zero-point_energy_above_the_free_gas's_eV": 0.01, "gas's_wavenumbers_per_cm": [60, 70], "nearest_contacts_Å": "Xe···H 3.00, Xe···H 3.04, Xe···H 3.06, Xe···H 3.11, Xe···H 3.11, Xe···H 3.23", "gas's_Bader_charge": 0.03, "from_its_centre_to_the_untouched_film's_nearest_atom_Å": 1.86, "film's_largest_move_Å": "H 1.99", "film's_strain_energy_eV": 0.63, "film's_bonds_changed": "none", "film's_atoms_within_4_Å_of_that_centre": "H 1.54 2.10 -1.49; H -2.53 1.49 -0.80; H -2.44 -1.54 1.04; H 2.50 -1.38 1.24; H 3.00 0.26 0.78; H -2.82 -0.08 -1.58; H -1.65 -2.89 0.19; O 0.89 0.00 3.31; C -2.83 1.00 -1.73; C 3.08 -0.51 1.55; H 2.65 0.89 -2.11; C -2.13 -2.58 1.13; C 2.60 1.88 -1.66; O -0.63 0.47 -3.54; H 2.66 -1.68 -1.88; H 3.11 1.87 -0.70; O 0.48 -3.18 2.18; Si -1.84 1.50 -3.19"}}, "barrier_to_diffusion_eV": {"r²SCAN+rVV10": 0.69, "rev-vdW-DF2": 0.75, "PBE0-D3(BJ)": 0.68, "r²SCAN": 0.67}, "the_step_across_that_top_in_r²SCAN+rVV10": {"gas's_move_Å": 6.9, "film's_largest_move_Å": 2.9, "smallest_ring_found_that_the_gas_passes_through": "our search found none, but can miss a large one", "top_above_the_minima_on_its_two_sides,_at_the_relaxations'_settings_eV": [0.65, 0.7]}}}, "notes_on_the_results": {"doubts": ["In cell 5, r²SCAN+rVV10 confirmed no saddle at 1 of the path's tops, and slid well aside and below the proposal there, so the value may be too low.", "In cell 5, r²SCAN+rVV10 failed at 1 of the proposed tops, which the path then had to avoid, so it may be too high."]}, "run_times": ["r²SCAN+rVV10 relaxation and vibrations of the free gas, in VASP (1 atoms): 48 s on 16 vCPUs (AMD EPYC).", "single points in r²SCAN+rVV10, then rev-vdW-DF2, then r²SCAN, then PBE0-D3(BJ), in VASP, 16 runs (1 to 145 atoms): 169 to 2,418 s each on 16 vCPUs (AMD EPYC, Intel Xeon).", "r²SCAN+rVV10 relaxation of the film alone, in VASP, 13 runs (144 atoms): 234 to 1,315 s each on 16 vCPUs (AMD EPYC, Intel Xeon).", "the search for sites and paths with the learned potential PET-MAD-S 1.6, 5 runs (145 atoms): 3,120 to 4,874 s each on 16 vCPUs (AMD EPYC, Intel Xeon).", "r²SCAN+rVV10 relaxation of the gas at a site, in VASP, 18 runs (145 atoms): 198 to 559 s each on 16 vCPUs (AMD EPYC, Intel Xeon).", "r²SCAN+rVV10 search for the saddle at a top, in VASP, 36 runs (145 atoms): 527 to 3,095 s each on 16 vCPUs (AMD EPYC, Intel Xeon).", "r²SCAN+rVV10 relaxations from both sides of the highest top, in VASP, 6 runs (145 atoms): 1,238 to 2,167 s each on 16 vCPUs (AMD EPYC, Intel Xeon).", "single points in r²SCAN+rVV10, in VASP, 10 runs (144 atoms): 307 to 578 s each on 16 vCPUs (AMD EPYC, Intel Xeon).", "r²SCAN+rVV10 vibrations of the gas in the held film, in VASP, 10 runs (145 atoms): 346 to 709 s each on 16 vCPUs (AMD EPYC, Intel Xeon)."]}